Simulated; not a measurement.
{"formula": "Zn2Mn2Nb2O9", "space_group": "P-3c1", "property": "band gap and magnetic moments under pressure", "method": {"name": "r²SCAN+U (U = 1.7 eV on Mn), from cells of slightly less and more volume with the shape and atoms relaxed, at 0 K", "program": "dft", "known_error": "In our tests of r²SCAN on nine mostly stiff crystals without moments, the gap's dE/d ln V was on average 1.0 eV from the measured one and its dE/dP 7 meV per GPa, though a soft crystal's error per GPa can be many times that, and those tests say nothing of a magnet's slopes."}, "notes": ["The remaining notes are on the crystal's structure and ground state.", "In our tests on oxides of divalent Mn or Ni, the gap in r²SCAN with a U was mostly too narrow, by up to 1.8 eV.", "r²SCAN+U can choose the wrong magnetic order, or give one to a crystal that really has none."], "caution": "Some of these results are doubtful; see the notes after them.", "values": {"gap_slope_with_pressure_meV_per_GPa": null, "gap_slope_with_log_volume_eV": null, "least_direct_gap_slope_with_log_volume_eV": null, "log_moment_slope_with_log_volume": 0.11, "hydrostatic_bulk_modulus_GPa": 149}, "structure": {"cell": {"a": 5.235, "c": 14.379}, "sites": [["Zn", "4d", "1/3", "2/3", 0.2051], ["Mn", "4d", "1/3", "2/3", 0.4856], ["Nb", "4c", 0, 0, 0.1417], ["O", "6f", 0.2871, 0, 0.25], ["O", "12g", 0.0261, 0.3382, 0.5864]], "relaxed_in": "r²SCAN+U (U = 1.7 eV on Mn)", "starting_structure": "a calculated one from the Materials Project"}, "ground_state": {"method": "r²SCAN+U", "program": "dft", "energy_above_hull_meV_per_atom": 21, "band_gap_eV": 2.24, "magnetic_order": "antiferromagnetic"}, "notes_on_the_results": {"notes": ["With 2% less and more volume (steps of 0.02 in ln V), and the shape and atoms relaxed, in the same magnetic order, the pressure changes by +3.18 and −2.77 GPa, which is a bulk modulus of 149 GPa. Each 1% of volume changes a by 0.29% and c by 0.41%.", "The r²SCAN+U gap changes by −74 meV when squeezed and by +56 meV when stretched. Those make no single slope. The squeezed side alone gives a dE/d ln V of 3.72 eV and the stretched side 2.79, and neither counts as a result.", "The least direct gap changes by −71 meV when squeezed and by +55 meV when stretched. Those make no single slope. The squeezed side alone gives a dE/d ln V of 3.56 eV and the stretched side 2.76, and neither counts as a result.", "The integral of the spin density's size, which is 0.64 μB per atom, changes by −0.24% when squeezed and by +0.21% when stretched, so d ln m/d ln V is 0.11."]}, "run_times": {"this_property": ["r²SCAN+U relaxation in a fixed cell, 5 runs (30 atoms, 144 k-points, spin-polarised): from 40 s (2 steps) to 70 s (5 steps) on 16 vCPUs (AMD EPYC), summing to 4.7 min.", "r²SCAN+U single point with band energies, 3 runs (30 atoms, 144 k-points, bands at 16 k-points, spin-polarised): 25 to 36 s each on 16 vCPUs, summing to 91 s.", "Together these used 1.7 vCPU-hours."]}}